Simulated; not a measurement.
{"formula": "HoPd3S4", "space_group": "Pm-3n", "property": "optical response and colour of a metal", "method": {"name": "r²SCAN", "program": "our DFT code", "known_error": "In our tests on 21 metals, its reflectance near 633 nm missed the measured one by 4 percentage points in the median, but by 19 to 28 in copper, TiN and AuAl₂, and in an earlier test by 38 in VN."}, "notes": ["The spectrum is that of independent particles, without local fields or spin–orbit coupling. The free electrons' damping isn't calculated, but taken as 0.1 eV. The transitions between bands are smeared by 0.1 eV, and their lifetimes, which would smooth peaks and dips, are left out.", "A reflectance is a flat surface's at normal incidence, and the colour is that of its mirror reflection in daylight. They and ε are means over polarisations. The film is free-standing and has that mean ε, and the sunlight is AM1.5G. The sphere is far smaller than the wavelength, and a value for a range is a mean over photon energy.", "The 4f electrons of Ho are held in the core, so every transition from or to them is missing.", "The lowest plasmon is taken as the first energy at which ε₁ rises through zero with an ε₂ under 2, or under 5 if that zero is sharp. The strongest peak of energy loss can lie far higher. Over 8 eV ε₁ often grazes zero, so the plasmon can be many eV wide, and another zero could have counted. Its energy hasn't been tested against measurement.", "The remaining notes are on the crystal's structure and ground state.", "Ho is calculated as trivalent, with its 4f electrons held in the core, so their moment and levels are left out. Its PAW file is pslibrary's, regenerated with an added f projector that was set by agreement with VASP."], "structure": {"cell": {"a": 6.658}, "sites": [["Ho", "2a", 0, 0, 0], ["Pd", "6c", 0.25, 0, 0.5], ["S", "8e", 0.25, 0.25, 0.25]], "relaxed_in": "r²SCAN", "starting_structure": "a calculated one from the Materials Project"}, "values": {"unscreened_plasma_energy_of_free_electrons_eV": 2.54, "lowest_plasmon_eV": 19.71, "interband_onset_eV": null, "reflectance_percent": {"450 nm": 38, "550 nm": 39, "633 nm": 43, "650 nm": 41}, "permittivity_at_633_nm": {"ε1": 13, "ε2": 14}, "interband_ε2": {"0.5 eV": 23, "0.75 eV": 8.1, "1 eV": 2.5, "1.25 eV": 4.5, "1.5 eV": 6.0, "2 eV": 15, "3 eV": 9.8, "5 eV": 7.8}, "colour_CIELAB": {"L*": 69, "a*": 4, "b*": 3, "C*": 5}, "sunlight_absorbed_by_an_opaque_piece_percent": 62, "daylight_through_a_10_nm_film_percent": 34, "absorption_of_a_small_sphere_in_water_um2_per_um3": {"400 to 700 nm": 14, "700 to 1350 nm": 4.7}, "mean_interband_ε2_from_800_to_2500_nm": 7.4}, "ground_state": {"method": "r²SCAN", "program": "our DFT code", "energy_above_hull_meV_per_atom": 9, "magnetic_order_without_4f_moments": "none"}, "notes_on_the_results": {"notes": ["The mean ε₁ first rises through zero at 0.93 eV, but with an ε₂ of 3.9 that is too damped to count as a plasmon. With such a loss a zero counts only if its width is under a fifth of its energy, and this one's width is 0.20 eV, which depends on the assumed damping. The lowest zero that is sharp, or has little loss, is the plasmon at 19.71 eV.", "Up to 8 eV, the mean ε₂ of the transitions between bands has local peaks of 15 at 2.1 eV and 11 at 4.6 eV. It is already over 1 at 0.3 eV, the lowest energy that is looked at, so no onset is given. A clear window, in which it stays under 1 just above the plasmon, is looked for only where the plasmon lies under 5 eV.", "Between 0.5 and 5 eV, a small sphere of it in water absorbs with its most prominent peak at 0.88 eV, where its cross-section for each volume is 18 μm² per μm³ and ε is −2.2 + 4.9i. By 5 eV that cross-section has risen further, to 50. The sphere's plasmon needs ε₁ near −3.5 and a small ε₂."]}, "run_times": {"this_property": ["Our DFT code, r²SCAN single point with independent-particle optics (16 atoms, 256 k-points, 126 empty bands): 37 min on 4 vCPUs (AMD EPYC)."]}}